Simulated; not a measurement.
{"material": "amorphous Sc₀.₆Nd₀.₄O₁.₅ on 4H-SiC", "family": "amorphous insulators on GaN and silicon carbide", "design": {"channel": "4H-SiC", "host": "Sc", "guest": "Nd", "share": 0.4, "nitrogen": 0}, "what": "one periodic stack of amorphous Sc₀.₆Nd₀.₄O₁.₅ and 4H-SiC(0001), with two interfaces", "formula": "Nd15Sc23C120H24O69Si120", "method": "Quenched from the melt with the learned potential PET-MAD, and partly relaxed in r²SCAN (our DFT code) with the channel's inner planes held. The barriers use this stack's line-up, HSE06 edges for the channel, and dielectric-dependent PBE0 edges for the vibrating glass. The channel is two mirrored halves, whose backs are capped with hydrogen and face each other across a gap.", "check_against_measurements": {"summary": "Barriers for holes were compared with 18 photoemission values from three groups, mostly of simple oxides on GaN. A change of insulator within one group's values was 0.63 eV off, against 1.03 eV for predicting no change, but among the metal oxides alone it was hardly better than predicting no change. Barriers for electrons failed the same check (1.6 eV off, no better than no change), and oxynitrides, the interface's own dipole and the other properties are unchecked.", "properties": {"barrier for holes": {"bar": "missed, with an error in a change of 0.63 eV, where 0.5 was allowed and predicting no change gives 1.03", "least_change_taken_as_resolved": "0.65 eV"}}, "failed": {"barrier for electrons": "an error in a change of 1.63 eV, against a bar of 0.50 and 1.60 for predicting no change"}}, "known_limit": "Against 12 measured cases on GaN and SiC, ten of this method's conduction edges were within about 0.8 eV, as often high as low. MgO's was about 3 eV too low, and that of an oxide of Al and Ti 1.5 eV too high. So a change in the barrier for electrons between insulators was no better than predicting none. Where our DFT code holds a lanthanide's 4f shell in the core, it uses pslibrary's PAW files with an added f projector. That projector was set by agreement with VASP, so a repeat in VASP isn't wholly independent.", "caveats": ["The learned potential treated Nd as La. DFT has Nd with its 4f shell in the core, so the edges leave out any 4f levels.", "By our own rule, a cell is partly crystallised if its cations' strongest Bragg peak is over half a perfect crystal's. Glassy ones have 0.15 to 0.4 of it, and some lie between.", "The hybrid's gaps of these glasses can miss those of real films by about 2 eV either way. Silica's is 9.9 eV against a measured 8.9 (Afanas'ev and Stesmans, 2000), and MgO's barriers on GaN are 2.3 eV for holes and 0.1 for electrons, against a measured 1.2 and 2.8 (Supardan and colleagues, 2019)."], "quench_ps": 13.8, "partly_crystallised": false, "strongest_bragg_peak_of_the_cations": 0.312, "barriers_ev": {"electrons": 0.217, "holes": 2.183}, "r2scan_gap_at_one_k_point_ev": 2.35, "largest_force_left_ev_angstrom": 0.413, "structure_from_learned_potential": {"lattice_angstrom": [[9.228, 5.328, 0.0], [-9.228, 5.328, 0.0], [0.0, 0.0, 44.683]], "sites_fractional": [["Si", 0.0034, 0.5058, 0.6129], ["Si", 0.173, 0.8373, 0.6147], ["Si", 0.0039, 0.0027, 0.6143], ["Si", 0.1711, 0.3368, 0.614], ["Si", 0.3304, 0.6643, 0.6125], ["Si", 0.3387, 0.1725, 0.6137], ["Si", 0.5056, 0.506, 0.6131], ["Si", 0.6674, 0.8368, 0.6145], ["Si", 0.5073, 0.0116, 0.6118], ["Si", 0.6757, 0.3405, 0.613], ["Si", 0.8348, 0.6707, 0.613], ["Si", 0.8395, 0.1709, 0.6153], ["C", 0.1683, 0.6703, 0.5989], ["C", 0.3367, 0.0054, 0.5994], ["C", 0.1704, 0.1697, 0.6], ["C", 0.3364, 0.5014, 0.599], ["C", 0.5002, 0.8369, 0.6004], ["C", 0.5057, 0.3375, 0.5997], ["C", 0.6697, 0.6725, 0.5992], ["C", 0.8359, 0.0026, 0.6004], ["C", 0.6758, 0.1741, 0.599], ["C", 0.8376, 0.5057, 0.5988], ["C", 0.0044, 0.8365, 0.6003], ["C", 0.0043, 0.3376, 0.6002], ["Si", 0.1667, 0.6673, 0.5568], ["Si", 0.3334, 0.0008, 0.557], ["Si", 0.1672, 0.1671, 0.5573], ["Si", 0.3336, 0.4999, 0.5569], ["Si", 0.5, 0.8337, 0.5573], ["Si", 0.5008, 0.3338, 0.5571], ["Si", 0.6672, 0.668, 0.557], ["Si", 0.8336, 0.0003, 0.5576], ["Si", 0.6687, 0.1682, 0.5569], ["Si", 0.8339, 0.5009, 0.5567], ["Si", 0.0008, 0.8339, 0.5575], ["Si", 0.0006, 0.3338, 0.5574], ["C", 0.1667, 0.5, 0.543], ["C", 0.3333, 0.8333, 0.543], ["C", 0.1667, 1.0, 0.543], ["C", 0.3333, 0.3333, 0.543], ["C", 0.5, 0.6667, 0.543], ["C", 0.5, 0.1667, 0.543], ["C", 0.6667, 0.5, 0.543], ["C", 0.8333, 0.8333, 0.543], ["C", 0.6667, 1.0, 0.543], ["C", 0.8333, 0.3333, 0.543], ["C", 0.0, 0.6667, 0.543], ["C", 0.0, 0.1667, 0.543], ["Si", 0.1667, 0.5, 0.5006], ["Si", 0.3333, 0.8333, 0.5006], ["Si", 0.1667, 1.0, 0.5006], ["Si", 0.3333, 0.3333, 0.5006], ["Si", 0.5, 0.6667, 0.5006], ["Si", 0.5, 0.1667, 0.5006], ["Si", 0.6667, 0.5, 0.5006], ["Si", 0.8333, 0.8333, 0.5006], ["Si", 0.6667, 1.0, 0.5006], ["Si", 0.8333, 0.3333, 0.5006], ["Si", 0.0, 0.6667, 0.5006], ["Si", 0.0, 0.1667, 0.5006], ["C", 0.1667, 0.6667, 0.4865], ["C", 0.3333, 0.0, 0.4865], ["C", 0.1667, 0.1667, 0.4865], ["C", 0.3333, 0.5, 0.4865], ["C", 0.5, 0.8333, 0.4865], ["C", 0.5, 0.3333, 0.4865], ["C", 0.6667, 0.6667, 0.4865], ["C", 0.8333, 0.0, 0.4865], ["C", 0.6667, 0.1667, 0.4865], ["C", 0.8333, 0.5, 0.4865], ["C", 0.0, 0.8333, 0.4865], ["C", 0.0, 0.3333, 0.4865], ["Si", 0.1667, 0.6667, 0.4442], ["Si", 0.3333, 0.0, 0.4442], ["Si", 0.1667, 0.1667, 0.4442], ["Si", 0.3333, 0.5, 0.4442], ["Si", 0.5, 0.8333, 0.4442], ["Si", 0.5, 0.3333, 0.4442], ["Si", 0.6667, 0.6667, 0.4442], ["Si", 0.8333, 0.0, 0.4442], ["Si", 0.6667, 0.1667, 0.4442], ["Si", 0.8333, 0.5, 0.4442], ["Si", 0.0, 0.8333, 0.4442], ["Si", 0.0, 0.3333, 0.4442], ["C", 1.0, 0.5, 0.4303], ["C", 0.1667, 0.8333, 0.4303], ["C", 0.0, 0.0, 0.4303], ["C", 0.1667, 0.3333, 0.4303], ["C", 0.3333, 0.6667, 0.4303], ["C", 0.3333, 0.1667, 0.4303], ["C", 0.5, 0.5, 0.4303], ["C", 0.6667, 0.8333, 0.4303], ["C", 0.5, 1.0, 0.4303], ["C", 0.6667, 0.3333, 0.4303], ["C", 0.8333, 0.6667, 0.4303], ["C", 0.8333, 0.1667, 0.4303], ["Si", 1.0, 0.5, 0.3879], ["Si", 0.1667, 0.8333, 0.3879], ["Si", 0.0, 0.0, 0.3879], ["Si", 0.1667, 0.3333, 0.3879], ["Si", 0.3333, 0.6667, 0.3879], ["Si", 0.3333, 0.1667, 0.3879], ["Si", 0.5, 0.5, 0.3879], ["Si", 0.6667, 0.8333, 0.3879], ["Si", 0.5, 1.0, 0.3879], ["Si", 0.6667, 0.3333, 0.3879], ["Si", 0.8333, 0.6667, 0.3879], ["Si", 0.8333, 0.1667, 0.3879], ["C", 0.1667, 0.6667, 0.3738], ["C", 0.3333, 0.0, 0.3738], ["C", 0.1667, 0.1667, 0.3738], ["C", 0.3333, 0.5, 0.3738], ["C", 0.5, 0.8333, 0.3738], ["C", 0.5, 0.3333, 0.3738], ["C", 0.6667, 0.6667, 0.3738], ["C", 0.8333, 0.0, 0.3738], ["C", 0.6667, 0.1667, 0.3738], ["C", 0.8333, 0.5, 0.3738], ["C", 0.0, 0.8333, 0.3738], ["C", 0.0, 0.3333, 0.3738], ["H", 0.1667, 0.6667, 0.3498], ["H", 0.3333, 0.0, 0.3498], ["H", 0.1667, 0.1667, 0.3498], ["H", 0.3333, 0.5, 0.3498], ["H", 0.5, 0.8333, 0.3498], ["H", 0.5, 0.3333, 0.3498], ["H", 0.6667, 0.6667, 0.3498], ["H", 0.8333, 0.0, 0.3498], ["H", 0.6667, 0.1667, 0.3498], ["H", 0.8333, 0.5, 0.3498], ["H", 0.0, 0.8333, 0.3498], ["H", 0.0, 0.3333, 0.3498], ["Si", 0.9932, 0.496, 0.0005], ["Si", 0.1637, 0.8282, 0.9995], ["Si", 0.9984, 0.0016, 0.9983], ["Si", 0.1704, 0.3334, 0.9995], ["Si", 0.3325, 0.6627, 0.9998], ["Si", 0.332, 0.1612, 0.9977], ["Si", 0.5014, 0.4989, 0.9999], ["Si", 0.6633, 0.8313, 0.0003], ["Si", 0.4952, 0.9958, 0.0003], ["Si", 0.6646, 0.335, 0.0005], ["Si", 0.8319, 0.67, 0.0013], ["Si", 0.8283, 0.1637, 1.0], ["C", 0.1641, 0.6621, 0.0136], ["C", 0.3298, 0.9957, 0.0138], ["C", 0.1665, 0.1647, 0.0128], ["C", 0.3343, 0.4992, 0.0142], ["C", 0.4973, 0.831, 0.014], ["C", 0.4967, 0.3296, 0.0135], ["C", 0.6652, 0.6668, 0.0147], ["C", 0.8313, 0.9988, 0.0137], ["C", 0.6629, 0.1657, 0.0138], ["C", 0.8303, 0.501, 0.0145], ["C", 0.0004, 0.8354, 0.0134], ["C", 0.9987, 0.3306, 0.0131], ["Si", 0.1664, 0.666, 0.0562], ["Si", 0.3326, 0.9994, 0.0561], ["Si", 0.1668, 0.1661, 0.0556], ["Si", 0.3335, 0.4998, 0.0563], ["Si", 0.4994, 0.8328, 0.0564], ["Si", 0.4989, 0.3322, 0.056], ["Si", 0.6663, 0.6667, 0.0566], ["Si", 0.8333, 0.9999, 0.0561], ["Si", 0.6658, 0.1665, 0.0563], ["Si", 0.8327, 0.5002, 0.0567], ["Si", 0.0005, 0.8344, 0.0561], ["Si", 0.0, 0.3328, 0.056], ["C", 0.1667, 0.5, 0.0703], ["C", 0.3333, 0.8333, 0.0703], ["C", 0.1667, 1.0, 0.0703], ["C", 0.3333, 0.3333, 0.0703], ["C", 0.5, 0.6667, 0.0703], ["C", 0.5, 0.1667, 0.0703], ["C", 0.6667, 0.5, 0.0703], ["C", 0.8333, 0.8333, 0.0703], ["C", 0.6667, 1.0, 0.0703], ["C", 0.8333, 0.3333, 0.0703], ["C", 0.0, 0.6667, 0.0703], ["C", 0.0, 0.1667, 0.0703], ["Si", 0.1667, 0.5, 0.1127], ["Si", 0.3333, 0.8333, 0.1127], ["Si", 0.1667, 1.0, 0.1127], ["Si", 0.3333, 0.3333, 0.1127], ["Si", 0.5, 0.6667, 0.1127], ["Si", 0.5, 0.1667, 0.1127], ["Si", 0.6667, 0.5, 0.1127], ["Si", 0.8333, 0.8333, 0.1127], ["Si", 0.6667, 1.0, 0.1127], ["Si", 0.8333, 0.3333, 0.1127], ["Si", 0.0, 0.6667, 0.1127], ["Si", 0.0, 0.1667, 0.1127], ["C", 0.1667, 0.6667, 0.1268], ["C", 0.3333, 0.0, 0.1268], ["C", 0.1667, 0.1667, 0.1268], ["C", 0.3333, 0.5, 0.1268], ["C", 0.5, 0.8333, 0.1268], ["C", 0.5, 0.3333, 0.1268], ["C", 0.6667, 0.6667, 0.1268], ["C", 0.8333, 0.0, 0.1268], ["C", 0.6667, 0.1667, 0.1268], ["C", 0.8333, 0.5, 0.1268], ["C", 0.0, 0.8333, 0.1268], ["C", 0.0, 0.3333, 0.1268], ["Si", 0.1667, 0.6667, 0.1691], ["Si", 0.3333, 0.0, 0.1691], ["Si", 0.1667, 0.1667, 0.1691], ["Si", 0.3333, 0.5, 0.1691], ["Si", 0.5, 0.8333, 0.1691], ["Si", 0.5, 0.3333, 0.1691], ["Si", 0.6667, 0.6667, 0.1691], ["Si", 0.8333, 0.0, 0.1691], ["Si", 0.6667, 0.1667, 0.1691], ["Si", 0.8333, 0.5, 0.1691], ["Si", 0.0, 0.8333, 0.1691], ["Si", 0.0, 0.3333, 0.1691], ["C", 1.0, 0.5, 0.183], ["C", 0.1667, 0.8333, 0.183], ["C", 0.0, 0.0, 0.183], ["C", 0.1667, 0.3333, 0.183], ["C", 0.3333, 0.6667, 0.183], ["C", 0.3333, 0.1667, 0.183], ["C", 0.5, 0.5, 0.183], ["C", 0.6667, 0.8333, 0.183], ["C", 0.5, 1.0, 0.183], ["C", 0.6667, 0.3333, 0.183], ["C", 0.8333, 0.6667, 0.183], ["C", 0.8333, 0.1667, 0.183], ["Si", 1.0, 0.5, 0.2254], ["Si", 0.1667, 0.8333, 0.2254], ["Si", 0.0, 0.0, 0.2254], ["Si", 0.1667, 0.3333, 0.2254], ["Si", 0.3333, 0.6667, 0.2254], ["Si", 0.3333, 0.1667, 0.2254], ["Si", 0.5, 0.5, 0.2254], ["Si", 0.6667, 0.8333, 0.2254], ["Si", 0.5, 1.0, 0.2254], ["Si", 0.6667, 0.3333, 0.2254], ["Si", 0.8333, 0.6667, 0.2254], ["Si", 0.8333, 0.1667, 0.2254], ["C", 0.1667, 0.6667, 0.2395], ["C", 0.3333, 0.0, 0.2395], ["C", 0.1667, 0.1667, 0.2395], ["C", 0.3333, 0.5, 0.2395], ["C", 0.5, 0.8333, 0.2395], ["C", 0.5, 0.3333, 0.2395], ["C", 0.6667, 0.6667, 0.2395], ["C", 0.8333, 0.0, 0.2395], ["C", 0.6667, 0.1667, 0.2395], ["C", 0.8333, 0.5, 0.2395], ["C", 0.0, 0.8333, 0.2395], ["C", 0.0, 0.3333, 0.2395], ["H", 0.1667, 0.6667, 0.2635], ["H", 0.3333, 0.0, 0.2635], ["H", 0.1667, 0.1667, 0.2635], ["H", 0.3333, 0.5, 0.2635], ["H", 0.5, 0.8333, 0.2635], ["H", 0.5, 0.3333, 0.2635], ["H", 0.6667, 0.6667, 0.2635], ["H", 0.8333, 0.0, 0.2635], ["H", 0.6667, 0.1667, 0.2635], ["H", 0.8333, 0.5, 0.2635], ["H", 0.0, 0.8333, 0.2635], ["H", 0.0, 0.3333, 0.2635], ["O", 0.6512, 0.2277, 0.8542], ["Sc", 0.854, 0.5219, 0.6759], ["Nd", 0.6307, 0.2072, 0.8032], ["Nd", 0.6941, 0.7076, 0.6891], ["O", 0.1534, 0.8711, 0.8299], ["Nd", 0.6279, 0.8178, 0.8124], ["O", 0.5104, 0.4997, 0.9639], ["O", 0.0497, 0.2221, 0.8752], ["O", 0.1765, 0.9034, 0.7442], ["O", 0.4036, 0.0079, 0.7938], ["O", 0.1965, 0.4834, 0.9132], ["O", 0.1761, 0.4588, 0.7499], ["O", 0.3568, 0.722, 0.7842], ["O", 0.0004, 0.5132, 0.65], ["Sc", 0.3951, 0.6254, 0.7437], ["O", 0.8125, 0.1601, 0.9633], ["O", 0.8519, 0.1722, 0.6519], ["O", 0.9296, 0.1974, 0.7236], ["Sc", 0.362, 0.3672, 0.6777], ["Sc", 0.366, 0.4577, 0.9327], ["O", 0.7738, 0.9659, 0.9041], ["O", 0.8302, 0.6816, 0.9642], ["O", 0.7782, 0.7743, 0.843], ["O", 0.0147, 0.1027, 0.7727], ["Nd", 0.1906, 0.0298, 0.7905], ["O", 0.9073, 0.3427, 0.7892], ["Nd", 0.4487, 0.8401, 0.6779], ["Nd", 0.1448, 0.488, 0.688], ["O", 0.4958, 0.5367, 0.7635], ["O", 0.7903, 0.8139, 0.7771], ["O", 0.502, 0.9025, 0.8473], ["O", 0.3325, 0.1422, 0.9614], ["Nd", 0.1373, 0.9505, 0.6903], ["O", 0.4932, 0.9924, 0.9631], ["O", 0.9742, 0.4929, 0.964], ["O", 0.5727, 0.8307, 0.7274], ["Sc", 0.8106, 0.9675, 0.7478], ["Sc", 0.9417, 0.1867, 0.8044], ["O", 0.8526, 0.7442, 0.9023], ["O", 0.6638, 0.4377, 0.8993], ["O", 0.3512, 0.1856, 0.6515], ["Sc", 0.8473, 0.3043, 0.744], ["O", 0.3868, 0.5395, 0.702], ["Nd", 0.8344, 0.6392, 0.8024], ["Nd", 0.9501, 0.9819, 0.8691], ["O", 0.1845, 0.3389, 0.963], ["O", 0.1772, 0.3374, 0.651], ["Sc", 0.9572, 0.1186, 0.6812], ["Sc", 0.53, 0.3667, 0.7464], ["Nd", 0.2486, 0.4484, 0.8628], ["Sc", 0.4202, 0.4051, 0.8035], ["Sc", 0.6523, 0.1728, 0.94], ["O", 0.1881, 0.8434, 0.651], ["Sc", 0.2911, 0.9748, 0.9336], ["Sc", 0.0625, 0.6869, 0.7352], ["Nd", 0.4101, 0.1953, 0.8757], ["O", 0.6594, 0.8275, 0.9635], ["Sc", 0.1475, 0.6135, 0.9374], ["O", 0.1865, 0.9941, 0.8967], ["Nd", 0.436, 0.9518, 0.7463], ["O", 0.0224, 0.6278, 0.7773], ["O", 0.8072, 0.0592, 0.838], ["O", 0.9318, 0.4647, 0.7138], ["O", 0.4037, 0.0287, 0.7008], ["O", 0.6549, 0.8321, 0.6514], ["O", 0.9843, 0.0016, 0.9612], ["O", 0.1735, 0.2074, 0.702], ["O", 0.5099, 0.5107, 0.6494], ["O", 0.2646, 0.7835, 0.9106], ["O", 0.3529, 0.221, 0.8265], ["Nd", 0.4981, 0.818, 0.9235], ["O", 0.8561, 0.5614, 0.8487], ["O", 0.7938, 0.2382, 0.9047], ["O", 0.4987, 0.5459, 0.8378], ["O", 0.7272, 0.0553, 0.7776], ["O", 0.6913, 0.3498, 0.6503], ["O", 0.2538, 0.7134, 0.7161], ["O", 0.1636, 0.3571, 0.8106], ["O", 0.6332, 0.2383, 0.7468], ["O", 0.5048, 0.0595, 0.907], ["O", 0.1853, 0.6189, 0.8364], ["Sc", 0.5202, 0.1965, 0.6751], ["O", 0.5239, 0.6352, 0.9036], ["Sc", 0.6732, 0.067, 0.8724], ["Sc", 0.1481, 0.2601, 0.7439], ["O", 0.342, 0.3366, 0.8977], ["O", 0.3111, 0.648, 0.6489], ["O", 0.8716, 0.9348, 0.706], ["O", 0.3275, 0.2492, 0.7618], ["Sc", 0.1334, 0.5227, 0.793], ["Nd", 0.0796, 0.7465, 0.8754], ["Nd", 0.9997, 0.2349, 0.926], ["O", 0.9234, 0.6998, 0.7051], ["O", 0.5217, 0.039, 0.648], ["O", 0.6745, 0.3445, 0.963], ["O", 0.3334, 0.6581, 0.9626], ["Sc", 0.8225, 0.8431, 0.938], ["O", 0.0109, 0.0068, 0.651], ["Sc", 0.8059, 0.5267, 0.9362], ["O", 0.6194, 0.4138, 0.791], ["Sc", 0.6634, 0.6155, 0.8759], ["Sc", 0.3208, 0.8244, 0.8213], ["Sc", 0.8041, 0.402, 0.8773], ["O", 0.1623, 0.8142, 0.9627], ["O", 0.825, 0.6626, 0.6497], ["O", 0.5379, 0.371, 0.7009], ["O", 0.9627, 0.5458, 0.9079]]}, "structure_after_r2scan": {"lattice_angstrom": [[9.228, 5.328, 0.0], [-9.228, 5.328, 0.0], [0.0, 0.0, 44.683]], "sites_fractional": [["Si", 0.0018, 0.5042, 0.6122], ["Si", 0.1733, 0.8355, 0.6147], ["Si", 0.0023, 0.9991, 0.6153], ["Si", 0.1697, 0.334, 0.6144], ["Si", 0.3291, 0.6615, 0.6125], ["Si", 0.3379, 0.1691, 0.614], ["Si", 0.5032, 0.504, 0.6144], ["Si", 0.6659, 0.8354, 0.6148], ["Si", 0.5069, 0.0101, 0.6118], ["Si", 0.6742, 0.3381, 0.613], ["Si", 0.8328, 0.6687, 0.6131], ["Si", 0.8395, 0.1692, 0.6159], ["C", 0.168, 0.6687, 0.5988], ["C", 0.3364, 0.0037, 0.5993], ["C", 0.1689, 0.1668, 0.6007], ["C", 0.3352, 0.4989, 0.5993], ["C", 0.4989, 0.835, 0.6005], ["C", 0.5041, 0.3362, 0.6003], ["C", 0.6673, 0.6703, 0.5996], ["C", 0.8355, 0.0007, 0.601], ["C", 0.6756, 0.1725, 0.5991], ["C", 0.8358, 0.504, 0.5987], ["C", 0.0036, 0.8344, 0.6007], ["C", 0.0036, 0.3359, 0.6004], ["Si", 0.1667, 0.6672, 0.5568], ["Si", 0.3333, 0.0006, 0.5571], ["Si", 0.167, 0.1665, 0.5577], ["Si", 0.3334, 0.4993, 0.5571], ["Si", 0.4997, 0.8334, 0.5574], ["Si", 0.5005, 0.3337, 0.5574], ["Si", 0.6665, 0.6674, 0.5573], ["Si", 0.8336, 0.9999, 0.5579], ["Si", 0.669, 0.168, 0.557], ["Si", 0.8335, 0.5006, 0.5567], ["Si", 0.0007, 0.8336, 0.5577], ["Si", 0.0005, 0.3334, 0.5575], ["C", 0.1667, 0.5, 0.543], ["C", 0.3333, 0.8333, 0.543], ["C", 0.1667, 1.0, 0.543], ["C", 0.3333, 0.3333, 0.543], ["C", 0.5, 0.6667, 0.543], ["C", 0.5, 0.1667, 0.543], ["C", 0.6667, 0.5, 0.543], ["C", 0.8333, 0.8333, 0.543], ["C", 0.6667, 1.0, 0.543], ["C", 0.8333, 0.3333, 0.543], ["C", 0.0, 0.6667, 0.543], ["C", 0.0, 0.1667, 0.543], ["Si", 0.1667, 0.5, 0.5006], ["Si", 0.3333, 0.8333, 0.5006], ["Si", 0.1667, 1.0, 0.5006], ["Si", 0.3333, 0.3333, 0.5006], ["Si", 0.5, 0.6667, 0.5006], ["Si", 0.5, 0.1667, 0.5006], ["Si", 0.6667, 0.5, 0.5006], ["Si", 0.8333, 0.8333, 0.5006], ["Si", 0.6667, 1.0, 0.5006], ["Si", 0.8333, 0.3333, 0.5006], ["Si", 0.0, 0.6667, 0.5006], ["Si", 0.0, 0.1667, 0.5006], ["C", 0.1667, 0.6667, 0.4865], ["C", 0.3333, 0.0, 0.4865], ["C", 0.1667, 0.1667, 0.4865], ["C", 0.3333, 0.5, 0.4865], ["C", 0.5, 0.8333, 0.4865], ["C", 0.5, 0.3333, 0.4865], ["C", 0.6667, 0.6667, 0.4865], ["C", 0.8333, 0.0, 0.4865], ["C", 0.6667, 0.1667, 0.4865], ["C", 0.8333, 0.5, 0.4865], ["C", 0.0, 0.8333, 0.4865], ["C", 0.0, 0.3333, 0.4865], ["Si", 0.1667, 0.6667, 0.4442], ["Si", 0.3333, 0.0, 0.4442], ["Si", 0.1667, 0.1667, 0.4442], ["Si", 0.3333, 0.5, 0.4442], ["Si", 0.5, 0.8333, 0.4442], ["Si", 0.5, 0.3333, 0.4442], ["Si", 0.6667, 0.6667, 0.4442], ["Si", 0.8333, 0.0, 0.4442], ["Si", 0.6667, 0.1667, 0.4442], ["Si", 0.8333, 0.5, 0.4442], ["Si", 0.0, 0.8333, 0.4442], ["Si", 0.0, 0.3333, 0.4442], ["C", 1.0, 0.5, 0.4303], ["C", 0.1667, 0.8333, 0.4303], ["C", 0.0, 0.0, 0.4303], ["C", 0.1667, 0.3333, 0.4303], ["C", 0.3333, 0.6667, 0.4303], ["C", 0.3333, 0.1667, 0.4303], ["C", 0.5, 0.5, 0.4303], ["C", 0.6667, 0.8333, 0.4303], ["C", 0.5, 1.0, 0.4303], ["C", 0.6667, 0.3333, 0.4303], ["C", 0.8333, 0.6667, 0.4303], ["C", 0.8333, 0.1667, 0.4303], ["Si", 1.0, 0.5, 0.3879], ["Si", 0.1667, 0.8333, 0.3879], ["Si", 0.0, 0.0, 0.3879], ["Si", 0.1667, 0.3333, 0.3879], ["Si", 0.3333, 0.6667, 0.3879], ["Si", 0.3333, 0.1667, 0.3879], ["Si", 0.5, 0.5, 0.3879], ["Si", 0.6667, 0.8333, 0.3879], ["Si", 0.5, 1.0, 0.3879], ["Si", 0.6667, 0.3333, 0.3879], ["Si", 0.8333, 0.6667, 0.3879], ["Si", 0.8333, 0.1667, 0.3879], ["C", 0.1667, 0.6667, 0.3738], ["C", 0.3333, 0.0, 0.3738], ["C", 0.1667, 0.1667, 0.3738], ["C", 0.3333, 0.5, 0.3738], ["C", 0.5, 0.8333, 0.3738], ["C", 0.5, 0.3333, 0.3738], ["C", 0.6667, 0.6667, 0.3738], ["C", 0.8333, 0.0, 0.3738], ["C", 0.6667, 0.1667, 0.3738], ["C", 0.8333, 0.5, 0.3738], ["C", 0.0, 0.8333, 0.3738], ["C", 0.0, 0.3333, 0.3738], ["H", 0.1667, 0.6667, 0.3498], ["H", 0.3333, 0.0, 0.3498], ["H", 0.1667, 0.1667, 0.3498], ["H", 0.3333, 0.5, 0.3498], ["H", 0.5, 0.8333, 0.3498], ["H", 0.5, 0.3333, 0.3498], ["H", 0.6667, 0.6667, 0.3498], ["H", 0.8333, 0.0, 0.3498], ["H", 0.6667, 0.1667, 0.3498], ["H", 0.8333, 0.5, 0.3498], ["H", 0.0, 0.8333, 0.3498], ["H", 0.0, 0.3333, 0.3498], ["Si", 0.9926, 0.4961, 0.0003], ["Si", 0.163, 0.8279, 0.9992], ["Si", 0.9985, 0.0019, 0.9984], ["Si", 0.1669, 0.3316, 0.9992], ["Si", 0.3304, 0.6615, 0.9992], ["Si", 0.3304, 0.16, 0.9972], ["Si", 0.4997, 0.4982, 0.9993], ["Si", 0.6616, 0.8306, 0.0005], ["Si", 0.4953, 0.9963, 0.9998], ["Si", 0.6647, 0.3357, 0.9994], ["Si", 0.8312, 0.6691, 0.0014], ["Si", 0.8297, 0.1646, 0.9995], ["C", 0.1635, 0.6621, 0.0134], ["C", 0.3296, 0.9956, 0.0135], ["C", 0.1661, 0.1648, 0.0127], ["C", 0.3326, 0.498, 0.0136], ["C", 0.4957, 0.8305, 0.0136], ["C", 0.4962, 0.3293, 0.0128], ["C", 0.6638, 0.6658, 0.0144], ["C", 0.8306, 0.9986, 0.0134], ["C", 0.6635, 0.1663, 0.013], ["C", 0.8295, 0.5004, 0.0143], ["C", 0.9999, 0.8352, 0.0133], ["C", 0.9979, 0.3307, 0.0132], ["Si", 0.1664, 0.6659, 0.056], ["Si", 0.3325, 0.9993, 0.0559], ["Si", 0.1667, 0.166, 0.0556], ["Si", 0.3332, 0.4996, 0.056], ["Si", 0.4988, 0.8325, 0.0562], ["Si", 0.4989, 0.3321, 0.0556], ["Si", 0.6658, 0.6663, 0.0565], ["Si", 0.8332, 0.9999, 0.056], ["Si", 0.6659, 0.1667, 0.0559], ["Si", 0.8323, 0.4999, 0.0565], ["Si", 0.0005, 0.8343, 0.056], ["Si", 0.9998, 0.3326, 0.0559], ["C", 0.1667, 0.5, 0.0703], ["C", 0.3333, 0.8333, 0.0703], ["C", 0.1667, 1.0, 0.0703], ["C", 0.3333, 0.3333, 0.0703], ["C", 0.5, 0.6667, 0.0703], ["C", 0.5, 0.1667, 0.0703], ["C", 0.6667, 0.5, 0.0703], ["C", 0.8333, 0.8333, 0.0703], ["C", 0.6667, 1.0, 0.0703], ["C", 0.8333, 0.3333, 0.0703], ["C", 0.0, 0.6667, 0.0703], ["C", 0.0, 0.1667, 0.0703], ["Si", 0.1667, 0.5, 0.1127], ["Si", 0.3333, 0.8333, 0.1127], ["Si", 0.1667, 1.0, 0.1127], ["Si", 0.3333, 0.3333, 0.1127], ["Si", 0.5, 0.6667, 0.1127], ["Si", 0.5, 0.1667, 0.1127], ["Si", 0.6667, 0.5, 0.1127], ["Si", 0.8333, 0.8333, 0.1127], ["Si", 0.6667, 1.0, 0.1127], ["Si", 0.8333, 0.3333, 0.1127], ["Si", 0.0, 0.6667, 0.1127], ["Si", 0.0, 0.1667, 0.1127], ["C", 0.1667, 0.6667, 0.1268], ["C", 0.3333, 0.0, 0.1268], ["C", 0.1667, 0.1667, 0.1268], ["C", 0.3333, 0.5, 0.1268], ["C", 0.5, 0.8333, 0.1268], ["C", 0.5, 0.3333, 0.1268], ["C", 0.6667, 0.6667, 0.1268], ["C", 0.8333, 0.0, 0.1268], ["C", 0.6667, 0.1667, 0.1268], ["C", 0.8333, 0.5, 0.1268], ["C", 0.0, 0.8333, 0.1268], ["C", 0.0, 0.3333, 0.1268], ["Si", 0.1667, 0.6667, 0.1691], ["Si", 0.3333, 0.0, 0.1691], ["Si", 0.1667, 0.1667, 0.1691], ["Si", 0.3333, 0.5, 0.1691], ["Si", 0.5, 0.8333, 0.1691], ["Si", 0.5, 0.3333, 0.1691], ["Si", 0.6667, 0.6667, 0.1691], ["Si", 0.8333, 0.0, 0.1691], ["Si", 0.6667, 0.1667, 0.1691], ["Si", 0.8333, 0.5, 0.1691], ["Si", 0.0, 0.8333, 0.1691], ["Si", 0.0, 0.3333, 0.1691], ["C", 1.0, 0.5, 0.183], ["C", 0.1667, 0.8333, 0.183], ["C", 0.0, 0.0, 0.183], ["C", 0.1667, 0.3333, 0.183], ["C", 0.3333, 0.6667, 0.183], ["C", 0.3333, 0.1667, 0.183], ["C", 0.5, 0.5, 0.183], ["C", 0.6667, 0.8333, 0.183], ["C", 0.5, 1.0, 0.183], ["C", 0.6667, 0.3333, 0.183], ["C", 0.8333, 0.6667, 0.183], ["C", 0.8333, 0.1667, 0.183], ["Si", 1.0, 0.5, 0.2254], ["Si", 0.1667, 0.8333, 0.2254], ["Si", 0.0, 0.0, 0.2254], ["Si", 0.1667, 0.3333, 0.2254], ["Si", 0.3333, 0.6667, 0.2254], ["Si", 0.3333, 0.1667, 0.2254], ["Si", 0.5, 0.5, 0.2254], ["Si", 0.6667, 0.8333, 0.2254], ["Si", 0.5, 1.0, 0.2254], ["Si", 0.6667, 0.3333, 0.2254], ["Si", 0.8333, 0.6667, 0.2254], ["Si", 0.8333, 0.1667, 0.2254], ["C", 0.1667, 0.6667, 0.2395], ["C", 0.3333, 0.0, 0.2395], ["C", 0.1667, 0.1667, 0.2395], ["C", 0.3333, 0.5, 0.2395], ["C", 0.5, 0.8333, 0.2395], ["C", 0.5, 0.3333, 0.2395], ["C", 0.6667, 0.6667, 0.2395], ["C", 0.8333, 0.0, 0.2395], ["C", 0.6667, 0.1667, 0.2395], ["C", 0.8333, 0.5, 0.2395], ["C", 0.0, 0.8333, 0.2395], ["C", 0.0, 0.3333, 0.2395], ["H", 0.1667, 0.6667, 0.2635], ["H", 0.3333, 0.0, 0.2635], ["H", 0.1667, 0.1667, 0.2635], ["H", 0.3333, 0.5, 0.2635], ["H", 0.5, 0.8333, 0.2635], ["H", 0.5, 0.3333, 0.2635], ["H", 0.6667, 0.6667, 0.2635], ["H", 0.8333, 0.0, 0.2635], ["H", 0.6667, 0.1667, 0.2635], ["H", 0.8333, 0.5, 0.2635], ["H", 0.0, 0.8333, 0.2635], ["H", 0.0, 0.3333, 0.2635], ["O", 0.6505, 0.2227, 0.8525], ["Sc", 0.8514, 0.5196, 0.6752], ["Nd", 0.6557, 0.1951, 0.801], ["Nd", 0.704, 0.7194, 0.6887], ["O", 0.1517, 0.8596, 0.8259], ["Nd", 0.6377, 0.8142, 0.8119], ["O", 0.5061, 0.4998, 0.963], ["O", 0.0549, 0.2157, 0.8636], ["O", 0.1777, 0.8938, 0.7454], ["O", 0.4156, 0.0155, 0.7923], ["O", 0.1723, 0.4643, 0.9121], ["O", 0.1584, 0.4529, 0.7534], ["O", 0.3476, 0.7197, 0.7828], ["O", 0.9971, 0.5124, 0.6491], ["Sc", 0.3861, 0.6104, 0.7434], ["O", 0.8199, 0.1641, 0.9624], ["O", 0.8549, 0.1703, 0.6525], ["O", 0.9493, 0.2084, 0.7261], ["Sc", 0.3552, 0.3506, 0.6781], ["Sc", 0.3532, 0.4519, 0.9333], ["O", 0.7847, 0.9706, 0.9048], ["O", 0.8299, 0.682, 0.9644], ["O", 0.7792, 0.7578, 0.844], ["O", 0.0342, 0.1183, 0.7773], ["Nd", 0.2008, 0.0298, 0.7887], ["O", 0.9212, 0.3168, 0.7963], ["Nd", 0.4426, 0.8386, 0.6765], ["Nd", 0.143, 0.4897, 0.685], ["O", 0.5027, 0.5408, 0.7657], ["O", 0.8152, 0.8198, 0.7796], ["O", 0.5104, 0.9029, 0.845], ["O", 0.3269, 0.1381, 0.9608], ["Nd", 0.1463, 0.9488, 0.6902], ["O", 0.4951, 0.9953, 0.9624], ["O", 0.9743, 0.4931, 0.9639], ["O", 0.5411, 0.7903, 0.7203], ["Sc", 0.8389, 0.9838, 0.7527], ["Sc", 0.9986, 0.2055, 0.8168], ["O", 0.8259, 0.7273, 0.9047], ["O", 0.6533, 0.4322, 0.8955], ["O", 0.3508, 0.1765, 0.6521], ["Sc", 0.899, 0.3478, 0.7476], ["O", 0.3359, 0.4757, 0.7084], ["Nd", 0.8343, 0.6269, 0.803], ["Nd", 0.9399, 0.9599, 0.8702], ["O", 0.1735, 0.3336, 0.9625], ["O", 0.175, 0.3311, 0.6518], ["Sc", 0.9573, 0.1131, 0.6827], ["Sc", 0.5445, 0.3676, 0.7484], ["Nd", 0.2646, 0.4563, 0.8641], ["Sc", 0.4203, 0.3991, 0.8046], ["Sc", 0.659, 0.1754, 0.9392], ["O", 0.1932, 0.8415, 0.6511], ["Sc", 0.2844, 0.9708, 0.9329], ["Sc", 0.0615, 0.6822, 0.7336], ["Nd", 0.4064, 0.1913, 0.8746], ["O", 0.6556, 0.8275, 0.9634], ["Sc", 0.1384, 0.6069, 0.9364], ["O", 0.1803, 0.9815, 0.8935], ["Nd", 0.4392, 0.9317, 0.7468], ["O", 0.9854, 0.5731, 0.7723], ["O", 0.8044, 0.04, 0.8369], ["O", 0.9428, 0.4708, 0.7109], ["O", 0.4132, 0.0247, 0.7025], ["O", 0.6512, 0.8314, 0.6518], ["O", 0.9868, 0.0048, 0.961], ["O", 0.1684, 0.1762, 0.7026], ["O", 0.5013, 0.5068, 0.651], ["O", 0.2663, 0.7796, 0.9104], ["O", 0.3366, 0.2116, 0.8281], ["Nd", 0.4944, 0.8209, 0.9253], ["O", 0.8911, 0.5522, 0.8455], ["O", 0.8018, 0.2414, 0.9034], ["O", 0.4988, 0.5406, 0.8397], ["O", 0.6758, 0.9956, 0.7739], ["O", 0.6895, 0.3469, 0.6502], ["O", 0.2504, 0.7053, 0.7147], ["O", 0.2063, 0.3891, 0.8122], ["O", 0.6798, 0.2704, 0.75], ["O", 0.5114, 0.0535, 0.9056], ["O", 0.2036, 0.6304, 0.8389], ["Sc", 0.5241, 0.1929, 0.6758], ["O", 0.4922, 0.6277, 0.9016], ["Sc", 0.6724, 0.0636, 0.871], ["Sc", 0.1622, 0.2683, 0.7426], ["O", 0.3321, 0.3262, 0.8987], ["O", 0.3104, 0.6424, 0.6491], ["O", 0.8629, 0.9361, 0.7093], ["O", 0.3388, 0.2526, 0.7625], ["Sc", 0.1384, 0.5238, 0.7955], ["Nd", 0.0966, 0.7339, 0.8718], ["Nd", 0.9963, 0.2246, 0.9246], ["O", 0.9302, 0.7071, 0.7038], ["O", 0.5229, 0.0382, 0.648], ["O", 0.675, 0.3458, 0.9617], ["O", 0.3287, 0.6543, 0.9616], ["Sc", 0.8212, 0.8442, 0.9397], ["O", 0.0061, 0.9966, 0.6524], ["Sc", 0.7963, 0.535, 0.9334], ["O", 0.6228, 0.4064, 0.7944], ["Sc", 0.6413, 0.6077, 0.8769], ["Sc", 0.333, 0.8329, 0.8195], ["Sc", 0.8032, 0.3999, 0.8756], ["O", 0.1621, 0.8146, 0.9623], ["O", 0.8194, 0.6593, 0.6498], ["O", 0.5402, 0.3643, 0.7024], ["O", 0.9561, 0.5527, 0.9071]]}, "definitions": "The barrier for holes is the channel's valence edge less the insulator's, and that for electrons is the insulator's conduction edge less the channel's. By our own rule, the glass's valence edge passes over one filled level for every 20 anions, which in oxides usually puts it 0.2 to 0.7 eV under the highest, and with nitrogen can put it further. Its conduction edge passes over up to as many empty levels that are spread over fewer than ten atoms.", "run_times": ["r²SCAN and HSE06 on the channel's crystal in our DFT code (8 atoms): 8 s on 16 vCPUs (Intel Xeon).", "melt, quench and vibrations of the glass with PET-MAD, 6 runs (100 atoms): 1,866 to 2,410 s each on 4 vCPUs (AMD EPYC).", "r²SCAN relaxation of the glass in our DFT code, 6 runs (100 atoms): 158 to 537 s each on 16 vCPUs (AMD EPYC).", "levels of the glass in our DFT code, once with HSE06 and twice with dielectric-dependent PBE0, 6 runs (100 atoms): 248 to 1,832 s each on 16 vCPUs (AMD EPYC, Intel Xeon).", "melt and quench of the insulator on the channel with PET-MAD, 10 runs (275 atoms): 833 to 2,153 s each on 16 vCPUs (AMD EPYC, Intel Xeon).", "r²SCAN relaxation of the stack in our DFT code, 10 runs (371 atoms): 246 to 1,046 s each on 16 vCPUs (AMD EPYC, Intel Xeon)."]}